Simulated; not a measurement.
{"film": "Ru", "face": "Ru(0001)", "precursor": "RuO4", "co_reactants": ["CH3CH2I", "H2"], "about": "A calculated cycle of thermal atomic layer deposition (ALD), in growth on one face of the film itself, so it says nothing of nucleation on another material. Its values are calculated, and use a measurement only where they say so. The precursor and the process may never have been tried, and volatility wasn't calculated. * marks an adsorbed species, (g) a gas and (s) a solid. Formulas show which atoms are joined, and no multiple bonds.", "caveat": "In rev-vdW-DF2's tests of this slab with Cl, CO and an adatom, a finer k-mesh than the energies' moved an energy of adsorption by up to 0.01 eV (0.5%), a wider cell (where the site was the same) by 0.01 eV (0.6%), and more held layers by 0.07 eV (3.3%), where the percentages are of those energies' mean size.", "series": ["Thermal ALD on Ru(0001) with CH3CH2I and then H2, in which the metal's precursor changes", "Thermal ALD on Ru(0001) from RuO4, in which the co-reactant changes", "Thermal ALD from RuO4 and CH3CH2I and then H2, in which the film or its face changes"], "conditions": "RuO4 at 10 Pa for 2 s, then CH3CH2I at 100 Pa for 10 s, then H2 at 100 Pa for 10 s, each followed by 5 s in vacuum.", "method": {"slab": "The slab was cut from the crystal at rev-vdW-DF2's lattice (a = 2.711, c = 4.276 Å), and is 6.4 Å thick, with its lowest 50% of atoms held.", "dft": "Plane-wave PAW DFT in our DFT code. Each adsorbed fragment and each step was calculated alone on a slab about 11 to 14 Å wide. Learned potentials proposed poses and paths, and rev-vdW-DF2 gave the structures and the adsorbates' harmonic vibrations. r²SCAN+rVV10, optB88-vdW and RPBE are single points on those. optB88-vdW is close kin to rev-vdW-DF2, so their agreement shows little. RPBE has no dispersion, and can leave a molecule unbound on those structures, which acts as a false barrier to its landing, so its kinetics means little for bulky precursors.", "network": "The steps were listed by rule: the loss of each ligand, the scissions of small fragments, chosen transfers of H and of ligands, and the ways to volatile products. A step outside that list may be faster. A metal complex or silane that any of our cycles doses is taken only in the pose in which it lands, even where a step makes it on the face. Some have a form that is lower by 0.2 to about 2 eV, so such a step can be far too slow. A larger ligand breaks down only by the one or two routes that a rough search with the learned potential PET-MAD found easiest, and takes H in one order. That choice matters: for one Ru precursor, adding other cycles' carbon fragments cut the growth 7 to 600 times, and the precursor's own deposition thousands of times.", "rates": "Harmonic transition-state theory, on the adsorbates' own modes less a saddle's lowest, with those under 50 cm⁻¹ raised to that, and ideal gases with their full entropy. There's no tunnelling, and equivalent paths count once. Diffusion and a molecule's landing in its adsorbed state are assumed to have no barrier. An atom joins or leaves a solid, with no barrier, as a bare adatom. On a flat face a lone one usually lies well above the solid, so the last ligand may leave more easily at a real step or island. A metal atom can also do so with one of the face's O, as at a kink, and in a further run with one halogen. Either can give etching, which may or may not be real. Where DFT's layers of a compound film's own elements, or of Al or Zn, gather into islands, atoms also pass straight between those and the solids, which can speed etching as well as growth, though a step's values are a lone adatom's. Other atoms first have to leave theirs.", "simulation": "Our own mean-field rate equations, with 15 sites a nm² and nothing fitted to measurements, ran from the clean face for up to 100 cycles. Residues can go on building up for thousands, so even a growth that isn't marked as still changing may later fall, or stop. By-products never return, one with a metal, Si or B but no C or H leaves no faster than its vapour pressure in that functional allows (where it isn't also a reactant, and the calculated solids and 100 Pa of O2 can make it up; RPBE's is often many powers of ten above the others', and can give false etching), and the face keeps its structure. In a cycle, residues stay on top and block the face, and a solid that their chemical potentials favour is only noted. The precursor was also run by itself, on the steps that all its cycles on this face share, and once more with its metal's carbides, nitrides, oxides and phosphides free to grow and one atomic layer of the film within reach. Any carbon of its own can also become graphite, with no barrier, in a third such run, and in no other. In those three its own O, and its N except on a nitride, are crowded as its other fragments are. No other solid has a surface of its own, so the model can miss the growth of an oxide that ends a real window. The cycles ended sooner only where they repeated exactly, or were very slow to integrate. Any others are marked as still changing if their deposit varied by over 5% plus 0.005 atoms a nm² in the last 30, unless they swing. A swing's mean can depend on the time steps. Bare foreign adatoms that are under 1e-20 a site name no solid, unless the face also holds islands of them, or bare carbon chains.", "crowding": "A fragment's binding weakens as in DFT's layers of it, or of one with the same two or more atoms other than H, and steeply beyond the densest, which a small cell can make too sharp for a large ligand. Any other, and NH3, is raised by the layer's spreading pressure times its van der Waals footprint, and if it's volatile by at most its binding. Any attraction in DFT's layers is left out, unless single atoms gather into islands. A gas with a calculated vapour pressure counts as volatile above 1e-4 Pa, a sharp switch that can itself start or stop the growth. Only this cycle's own layers lend their curves, so another cycle on this face may crowd the same fragment differently. A molecule that may lie on top of the layer takes almost no room, so one that evaporates slowly can pile up past a layer. A metal complex's saddle is raised as its reactants are, and any other by the mean of its two sides. There are no hydrogen bonds between unlike species, so NH3 and H2O are hindered too much. In 5678 of our rev-vdW-DF2 calculations of a fragment or a saddle in a layer of another, made after this rule was chosen, the mean rise was 0.52 eV, and 0.80 eV by this rule, whose mean error was 0.50 eV (77% of the rises' mean size). 40% of those layers were of O, CO, Cl or F, and 75% on pure metals. A full layer can jam, since a step's products need their whole size in it, which can give a false lack of growth. Growth can be very sensitive to those sizes: making one residue 7% smaller cut one cycle's a hundredfold, and giving fragments that differ only in H their own sizes, in place of one, moved some onsets by over 200 K, in several functionals alike. The model also assumes that H crowds only H, that bare metal atoms crowd only each other, that a co-reactant's own O, N, halogen, Si, B, Al or Zn species crowd only each other (but for O beside a halide or oxide precursor), and that all the rest crowd each other. In DFT's layers those groups do crowd each other. The assumption stands in for a real layer's defects and for reactions on top of it, so the groups' amounts can add up to more than a real face holds. One further run has a single group. Where a layer was calculated in two cells, and its lone fragment binds more strongly in the wider one than in the narrower, that gain is left out, as is any smaller repulsion."}, "checks_against_measurements": ["This model missed our pass mark against published processes (70% of each outcome right, and temperatures within 50 K, better than guessing their median and 75% in order). So did an earlier version, whose cases guided its changes. It ran at its own doses, on flat faces, and is fitted to no case, but wasn't built blind to any. Growth counted, self-limited or not, at any temperature that the paper tried, unless one foreign solid stayed favoured. The figures are rev-vdW-DF2's. Its new cases are too few for a pass. Of 6 processes that grew the metal, it grew it in 3, but all of those are just old cases with one more dose. In 6 that grew an oxide or a nitride, it grew no metal, but nothing else either. For 7 precursors, its temperatures of decomposition were a mean 219 K from the published ones (42% of the absolute temperature; +162 K with its sign), or 120 K (23%; +40 K) if their carbon can become graphite, against 85 K for guessing their median. Many of the published ones are only upper bounds, and one is disputed. On the old cases, which are no test of the changes, it grew the metal in 19 of the 24 that did (RPBE in 4, and rev-vdW-DF2 in 2 if every adsorbate crowds every other), and wrongly in 3 of the 11 that didn't. It was off by 78 K (16%; +58 K) in 18 lowest reported temperatures of growth, against 47 K for guessing, and by 267 K (50%; +255 K) in 8 of decomposition, or 126 K (24%; +37 K) with graphite, against 86 K. Temperatures outside 50 to 650 °C count as those ends, and without graphite 9 of the 15 precursors didn't decompose below 650 °C. Most of the processes that grew the metal burn the ligands of Ru, Rh or Ir, and none confirms the model's growth from a chloride, or of a silicide or an aluminide.", "Against the tabulated enthalpies of 26 whole reactions of 12 precursors (halides, carbonyls and RuO₄), for each molecule of precursor, the mean absolute error was 1.57 eV (47% of the mean size) in rev-vdW-DF2, 1.59 (47%) in r²SCAN+rVV10, 1.94 (57%) in optB88-vdW and 1.76 (52%) in RPBE. Every one was too far uphill in every method, so the methods' spread doesn't show this error. VASP repeated three of them in all but RPBE, and was a further 0.05 to 0.36 eV uphill (2% to 13% of the error). In rev-vdW-DF2, 93 differences between them of over 0.3 eV (5.1 on average) were 15% off, and 95% had the right sign. So rev-vdW-DF2 missed our pass mark (0.5 eV and 15%). For 3 that burn two precursors' ligands, the mean absolute error was 5.53 eV (8.9% of the mean size) in rev-vdW-DF2, 4.46 (7.1%) in r²SCAN+rVV10, 5.67 (9.1%) in optB88-vdW and 4.88 (7.8%) in RPBE. So rev-vdW-DF2 missed our pass mark (the same).", "Against 15 barriers of small molecules on Ru, Rh, Ir and NiAl, derived from measurements (three are those of functionals that match molecular beams, one of them RPBE), the mean absolute error was 0.41 eV (46% of the mean size) in rev-vdW-DF2, 0.50 (55%) in r²SCAN+rVV10, 0.35 (39%) in optB88-vdW and 0.16 (18%) in RPBE. On average rev-vdW-DF2 put the 7 from the gas 0.56 eV (77%) too low, the 5 splittings on the surface 0.29 eV (31%) too low and the 3 recombinations 0.28 eV (22%) too high. In rev-vdW-DF2, 29 differences between them of over 0.2 eV (0.87 on average) were 58% off, and 86% had the right sign. So rev-vdW-DF2 missed our pass mark (0.2 eV and 25%, with differences under 50% off and 85% right in sign). RPBE met it. Trends between faces are barely tested. No measured case had a halogen, a precursor or a large ligand, or was on Mo or a silicide.", "Against 9 binding energies of H, O and small molecules on Ru, Rh and Ir, derived from measurements, the mean absolute error was 0.33 eV (29% of the mean size) in rev-vdW-DF2, 0.49 (43%) in r²SCAN+rVV10, 0.33 (29%) in optB88-vdW and 0.29 (25%) in RPBE. In rev-vdW-DF2, all of them were too strong. RPBE's error is mostly that of NH₃ and two alkanes, which it binds too weakly or not at all. In rev-vdW-DF2, 7 differences between them of over 0.2 eV (0.61 on average) were 25% off, and 100% had the right sign. So rev-vdW-DF2 missed our pass mark (0.2 eV and 25%, with differences under 50% off and 85% right in sign). Trends between faces are barely tested. No measured case had a halogen, a precursor or a large ligand, or was on Mo or a compound."], "this_network": {"fragments": 61, "steps": {"with a saddle": 100, "with no saddle on their lowest proposed path": 4, "with an estimated top": 9, "dropped, since a fragment of theirs falls apart by itself": 2}, "layers": 11}, "how_steps_are_given": "Each functional's list is the reaction energy and the barrier (electronic, in eV), and log10 of the rate constant per second at 200, 300 and 400 °C. All are for the bare face, and count from reactants that lie apart, so crowding changes them. A rate is the constant times each reactant's coverage, and a landing's is for one site at its dose's pressure. The bonds and the prefactor are rev-vdW-DF2's, and the prefactor goes with the electronic barrier at 300 °C. The lists of fastest steps rank only scissions, chosen transfers and desorption, and not additions or most other reverse steps, which may be faster.", "cycle": {"simulation": "rev-vdW-DF2's at 275 °C", "outcome": "self-limited growth", "its last cycle's balance for each Ru atom, to two figures, without traces but with side reactions, which an endless supply of gas can make huge": "RuO4(g) + 4 H2(g) → Ru(s) + 4 H2O(g)", "route": "One closed route along that cycle's net flows, for one unit of Ru. Others run beside it, so its net reaction needn't be the balance. On balance this route takes up no CH3CH2I.", "net": {"reaction": "RuO4(g) + 4 H2(g) → Ru(s) + 4 H2O(g)", "electronic energy, and free energy at 200, 300 and 400 °C with each gas at 1 bar, in eV": {"rev-vdW-DF2": [-6.41, -5.45, -5.4, -5.34], "r²SCAN+rVV10": [-7.19, -6.22, -6.18, -6.12], "optB88-vdW": [-6.09, -5.13, -5.08, -5.02], "RPBE": [-5.98, -5.02, -4.97, -4.91]}, "agreement": "The functionals agree on the sign at 300 °C, where they differ by up to 1.21 eV, or 22% of its mean size.", "by_other_methods": {"about": "Enthalpy at 298 K, partly from measurement. The gases and the solid's free atoms are in each method, in Gaussians, with rev-vdW-DF2's vibrations. The atoms condense by their elements' measured enthalpies of sublimation (CRC Handbook, 2000), and a compound forms from its elements in rev-vdW-DF2. It has no spin–orbit coupling, whose lowering of a heavy atom would put deposition further downhill. No rate or simulation uses it. Against the tabulated enthalpies of 12 reductions of gaseous halides and oxides by H₂, the mean absolute error was 0.46 eV (20% of the mean size) in ωB97M-V, 0.55 (23%) in ωB97M(2) and 0.35 (15%) in CCSD(T). So ωB97M-V missed our pass mark (0.5 eV and 15%). On the 26 reactions by which the slabs' methods were checked, the mean absolute error was 0.72 eV (21% of the mean size) in ωB97M-V, 0.85 (25%) in ωB97M(2) and 0.32 (9.4%) in CCSD(T). On the 3 that burn ligands, the mean absolute error was 1.68 eV (2.7% of the mean size) in ωB97M-V, 1.68 (2.7%) in ωB97M(2) and 0.32 (2.1%) in CCSD(T) (on the 1 that gave a value). No scored case had Rh or Ir.", "enthalpy_at_25_°C_eV": {"CCSD(T)": -7.99, "ωB97M-V": -9.75, "ωB97M(2)": -7.31}}}, "doses": [{"dose": "RuO4", "sum": "RuO4(g) → Ru(s) + 4 O*", "steps": [{"step": "RuO4(g) → RuO4*", "rev-vdW-DF2": [-4.7, 0.0, 3.8, 3.8, 3.7], "r²SCAN+rVV10": [-5.44, 0.0, 3.8, 3.8, 3.7], "optB88-vdW": [-4.7, 0.0, 3.8, 3.8, 3.7], "RPBE": [-2.85, 0.0, 3.8, 3.8, 3.7]}, {"step": "RuO4* → RuO3* + O*, with no saddle by assumption", "note": "Many starts of RuO4* fell apart as they relaxed on the learned potential PET-MAD, so the simulation lets it split and rejoin with no saddle, beside any path that has one. DFT didn't test that.", "reaction_energy_eV": {"rev-vdW-DF2": -1.22, "r²SCAN+rVV10": -1.35, "optB88-vdW": -1.2, "RPBE": -1.35}}, {"step": "RuO3* → RuO2* + O*", "rev-vdW-DF2": [-0.76, 0.35, 9.2, 9.8, 10.3], "r²SCAN+rVV10": [-0.84, 0.37, 9.0, 9.7, 10.1], "optB88-vdW": [-0.76, 0.34, 9.2, 9.9, 10.3], "RPBE": [-0.4, 0.48, 7.8, 8.7, 9.3], "bonds_at_the_saddle": "Ru–O 2.14 Å", "log10_prefactor": 12.9}, {"step": "RuO2* → RuO* + O*", "rev-vdW-DF2": [-0.41, 0.2, 10.8, 11.2, 11.4], "r²SCAN+rVV10": [-0.41, 0.19, 10.9, 11.3, 11.5], "optB88-vdW": [-0.41, 0.2, 10.8, 11.2, 11.5], "RPBE": [-0.72, 0.21, 10.7, 11.1, 11.4], "bonds_at_the_saddle": "Ru–O 2.40 Å", "log10_prefactor": 13.0}, {"step": "RuO* → Ru(s) + O*, as at a kink, with no saddle by assumption", "reaction_energy_eV": {"rev-vdW-DF2": -1.85, "r²SCAN+rVV10": -2.03, "optB88-vdW": -1.77, "RPBE": -1.39}}]}, {"dose": "H2", "sum": "4 H2(g) + 4 O* → 4 H2O(g)", "steps": [{"step": "H2(g) → H2*", "times": "4", "rev-vdW-DF2": [-0.52, 0.0, 5.8, 5.7, 5.7], "r²SCAN+rVV10": [-0.69, 0.0, 5.8, 5.7, 5.7], "optB88-vdW": [-0.44, 0.0, 5.8, 5.7, 5.7], "RPBE": [-0.28, 0.0, 5.8, 5.7, 5.7]}, {"step": "H2* → 2 H*, with no saddle by assumption", "times": "4", "note": "Many starts of H2* fell apart as they relaxed on the learned potential PET-MAD, so the simulation lets it split and rejoin with no saddle, beside any path that has one. DFT didn't test that.", "reaction_energy_eV": {"rev-vdW-DF2": -0.71, "r²SCAN+rVV10": -0.77, "optB88-vdW": -0.67, "RPBE": -0.66}}, {"step": "H* + O* → OH*", "times": "8", "rev-vdW-DF2": [0.73, 1.64, -3.7, -0.7, 1.5], "r²SCAN+rVV10": [0.81, 1.77, -5.1, -1.8, 0.5], "optB88-vdW": [0.7, 1.64, -3.7, -0.7, 1.5], "RPBE": [0.67, 1.62, -3.5, -0.5, 1.6], "bonds_at_the_saddle": "O–H 1.33 Å", "log10_prefactor": 13.8}, {"step": "2 OH* → H2O* + O*", "times": "4", "rev-vdW-DF2": [-0.2, 0.33, 9.9, 10.3, 10.6], "r²SCAN+rVV10": [-0.18, 0.43, 8.9, 9.5, 10.0], "optB88-vdW": [-0.21, 0.33, 9.9, 10.4, 10.7], "RPBE": [-0.39, 0.18, 11.5, 11.7, 11.8], "bonds_at_the_saddle": "O–H 1.30 Å, H–O 1.16 Å", "log10_prefactor": 13.3}, {"step": "H2O* → H2O(g)", "times": "4", "rev-vdW-DF2": [0.61, 0.61, 9.0, 9.9, 10.6], "r²SCAN+rVV10": [0.74, 0.74, 7.6, 8.8, 9.6], "optB88-vdW": [0.61, 0.61, 9.0, 10.0, 10.6], "RPBE": [0.17, 0.17, 13.0, 13.1, 13.1], "log10_prefactor": 15.3}]}]}, "competing_reactions": {"fastest_steps_of_each_reactant_and_ligand": {"RuO4*": [{"step": "RuO4* → RuO3* + O*, with no saddle by assumption", "values": "as above"}, {"step": "RuO4* → RuO3* + O*", "note": "In DFT further bonds parted beyond its top.", "rev-vdW-DF2": [-1.22, 0.13, 10.3, 10.6, 10.7], "r²SCAN+rVV10": [-1.35, 0.08, 10.8, 11.0, 11.1], "optB88-vdW": [-1.2, 0.14, 10.1, 10.4, 10.6], "RPBE": [-1.35, 0.22, 9.3, 9.7, 10.0], "bonds_at_the_saddle": "Ru–O 2.11 Å", "log10_prefactor": 11.7}, {"step": "RuO4* → RuO4(g)", "rev-vdW-DF2": [4.7, 4.7, -33.4, -24.8, -18.8], "r²SCAN+rVV10": [5.44, 5.44, -41.3, -31.3, -24.3], "optB88-vdW": [4.7, 4.7, -33.4, -24.8, -18.8], "RPBE": [2.85, 2.85, -13.8, -8.6, -5.0], "log10_prefactor": 16.5}], "CH3CH2I*": [{"step": "CH3CH2I* → C2H5* + I*", "note": "In DFT further bonds parted beyond its top.", "rev-vdW-DF2": [-1.63, 0.1, 12.6, 12.7, 12.8], "r²SCAN+rVV10": [-1.84, 0.13, 12.3, 12.5, 12.6], "optB88-vdW": [-1.51, 0.11, 12.5, 12.7, 12.7], "RPBE": [-1.32, 0.16, 12.0, 12.2, 12.4], "bonds_at_the_saddle": "C–I 2.59 Å", "log10_prefactor": 13.6}, {"step": "CH3CH2I* → C2H4* + H* + I*", "note": "In DFT further bonds parted beyond its top. No minimum was found for CH2CH2I*, whose pieces stand for it.", "rev-vdW-DF2": [-2.09, 0.1, 12.6, 12.7, 12.8], "r²SCAN+rVV10": [-2.39, 0.13, 12.3, 12.5, 12.6], "optB88-vdW": [-1.86, 0.11, 12.5, 12.6, 12.7], "RPBE": [-1.54, 0.17, 12.0, 12.2, 12.3], "bonds_at_the_saddle": "C–H 1.17 Å", "log10_prefactor": 13.6}, {"step": "CH3CH2I* → CH3CH2I(g)", "rev-vdW-DF2": [1.43, 1.43, 1.5, 4.0, 5.7], "r²SCAN+rVV10": [1.64, 1.64, -0.8, 2.1, 4.1], "optB88-vdW": [1.4, 1.4, 1.8, 4.3, 6.0], "RPBE": [0.44, 0.44, 12.0, 12.7, 13.1], "log10_prefactor": 16.6}], "H2*": [{"step": "H2* → 2 H*", "rev-vdW-DF2": [-0.71, 0.04, 13.0, 13.1, 13.1], "r²SCAN+rVV10": [-0.77, 0.02, 13.0, 13.1, 13.1], "optB88-vdW": [-0.67, 0.05, 13.0, 13.1, 13.1], "RPBE": [-0.66, 0.04, 13.0, 13.1, 13.1], "bonds_at_the_saddle": "H–H 1.18 Å", "log10_prefactor": 13.4}, {"step": "H2* → H2(g)", "rev-vdW-DF2": [0.52, 0.52, 9.1, 9.9, 10.5], "r²SCAN+rVV10": [0.69, 0.69, 7.3, 8.5, 9.3], "optB88-vdW": [0.44, 0.44, 9.9, 10.6, 11.1], "RPBE": [0.28, 0.28, 11.6, 12.0, 12.3], "log10_prefactor": 14.5}, {"step": "H2* + O* → OH* + H*", "rev-vdW-DF2": [0.02, 1.13, 1.0, 3.0, 4.4], "r²SCAN+rVV10": [0.04, 1.28, -0.6, 1.7, 3.3], "optB88-vdW": [0.03, 1.12, 1.1, 3.1, 4.5], "RPBE": [0.01, 1.08, 1.5, 3.4, 4.8], "bonds_at_the_saddle": "H–H 1.00 Å, H–O 1.37 Å", "log10_prefactor": 13.0}]}, "the_precursor_alone": {"about": "One dose and purge of the precursor on the clean face at 400 °C, in rev-vdW-DF2's simulation.", "gases_given_off_less_taken_up_per_nm2": {"RuO4(g)": -3.5, "RuO3(g)": 0.018}, "left_on_each_nm2": {"O*": 14}, "one_of_its_routes": "RuO4(g) → Ru(s) + 4 O*", "steps": [{"step": "RuO4(g) → RuO4*", "values": "as above"}, {"step": "RuO4* → RuO3* + O*, with no saddle by assumption", "values": "as above"}, {"step": "RuO3* → RuO2* + O*", "values": "as above"}, {"step": "RuO2* → RuO* + O*", "values": "as above"}, {"step": "RuO* → Ru(s) + O*, as at a kink, with no saddle by assumption", "values": "as above"}]}, "by_thermodynamics": {"about": "Each reactant's most favourable overall reaction by itself or with the film, whatever its rate, among the calculated solids and this network's gases, by rev-vdW-DF2's free energy at 300 °C.", "RuO4": {"reaction": "Ru(s) + RuO4(g) → 2 RuO2(s)", "electronic energy, and free energy at 200, 300 and 400 °C with each gas at 1 bar, in eV": {"rev-vdW-DF2": [-3.74, -2.61, -2.39, -2.17], "r²SCAN+rVV10": [-4.71, -3.58, -3.36, -3.14], "optB88-vdW": [-4.13, -3.0, -2.77, -2.55], "RPBE": [-1.54, -0.41, -0.18, 0.04]}, "agreement": "The functionals agree on the sign at 300 °C, where they differ by up to 3.18 eV, or 146% of its mean size."}, "CH3CH2I": {"reaction": "CH3CH2I(g) → C(s) + CH4(g) + HI(g)", "electronic energy, and free energy at 200, 300 and 400 °C with each gas at 1 bar, in eV": {"rev-vdW-DF2": [-0.24, -0.93, -1.03, -1.14], "r²SCAN+rVV10": [-0.23, -0.91, -1.02, -1.12], "optB88-vdW": [-0.24, -0.92, -1.03, -1.14], "RPBE": [-0.18, -0.86, -0.97, -1.08]}, "agreement": "The functionals agree on the sign at 300 °C, where they differ by up to 0.06 eV, or 6% of its mean size."}, "H2": "none"}, "decomposition_in_the_gas": {"method": "Single points in Gaussian bases in our DFT code, on PBE0-D3(BJ) structures, for the single steps that a search with the learned potential OrbMol-v2 found likeliest. Saddles have transition-state theory's rates, and bonds that break without one a ceiling, from rejoining at every collision. The rates are for 10 Pa of the vapour in 100 Pa of N2, and are forward ones alone, so less is lost where the products rejoin. Surfaces, chains and routes of several steps aren't counted, and can be far faster. Against 5 measured rates of silanes' and aluminium alkyls' eliminations at high pressure, the rates were off by a mean factor of 18.1 in ωB97M-V, 19.8 in PBE0-D3(BJ) and 86.0 in r²SCAN-D4. As free-energy barriers, in ωB97M-V, 8 differences between them of over 0.2 eV (0.68 on average) were 29% off, and 100% had the right sign. So ωB97M-V missed our pass mark (tenfold, with differences under 50% off and 85% right in sign). No transition metal's rate was checked, nor the slowing at low pressure. These rates aren't in the simulation.", "RuO4": {"fastest_at_400_°C": "RuO4 → RuO3 + O", "doubts": ["Some of these results are doubtful; see the notes after them."], "log10 of a ceiling on the calculated channels' forward rate per second at 200, 300 and 400 °C": {"ωB97M-V": [-20.2, -14.3, -10.3], "PBE0-D3(BJ)": [-25.2, -18.4, -13.7], "r²SCAN-D4": [-33.4, -25.1, -19.3], "ωB97M(2)": [-27.5, -20.3, -15.3], "CCSD(T)": [-25.0, -18.2, -13.6]}, "notes_on_the_results": {"doubts": ["The total lacks RuO4 → RuO2 + O2, which has no rate but may be faster."]}}, "CH3CH2I": {"fastest_at_400_°C": "CH3CH2I → C2H5 + I", "log10 of a ceiling on the calculated channels' forward rate per second at 200, 300 and 400 °C": {"ωB97M-V": [-9.1, -5.1, -2.4], "PBE0-D3(BJ)": [-9.4, -5.3, -2.5], "r²SCAN-D4": [-8.0, -4.2, -1.5], "ωB97M(2)": [-10.2, -6.0, -3.1], "CCSD(T)": [-10.0, -5.8, -3.0]}}, "H2": {"fastest_at_400_°C": "H2 → 2 H", "log10 of a ceiling on the calculated channels' forward rate per second at 200, 300 and 400 °C": {"ωB97M-V": [-39.8, -31.6, -25.8], "PBE0-D3(BJ)": [-38.0, -30.1, -24.5], "r²SCAN-D4": [-39.4, -31.3, -25.6], "ωB97M(2)": [-39.8, -31.6, -25.8], "CCSD(T)": [-40.2, -31.9, -26.1]}}}}, "simulated_growth": {"about": "Simulated every 25 °C. Growth is the metal's atoms a nm² in the last cycle, and counts from 0.15. It's unlimited, as in chemical vapour deposition, if it's over 30 or if a dose of the precursor by itself still deposits over a quarter as much after 200 to 1,900 s of it, on the shared steps, which lack any traps or routes that this cycle's add. That deposit may then still be changing, by tenfold or more. What one reactant deposits otherwise is named at about that share, and etching is a net loss of the metal. Such rates assume an endless supply of gas. Self-limited growth needn't be saturated, since the cycle may clear the residues that stop a reactant by itself. A window is where growth is self-limited, the metal's share of the deposit is within 9 at.% of the film's, the precursor doesn't go on depositing with its residues, and no foreign solid is named. One is named only if it's favoured at the end of every dose (in unlimited growth, of the precursor's), among the elements and the incomplete set of compounds, nearly all binary, that were calculated. The face also has to hold over one atom a nm² of each of its foreign elements, even if only in whole ligands, so a solid may be favoured within a window too. Of several, the one that gains most for each of its atoms is named, though another may be more stable. All four functionals put every checked deposition from a halide, a carbonyl or RuO4 too far uphill, by about half of its enthalpy's mean size, so a lack of growth, or etching, may be false even where they agree.", "doubt": "RuO3 leaves as fast as its vapour pressure in the model allows at 425 to 650 °C in rev-vdW-DF2; 625 to 650 °C in r²SCAN+rVV10; 450 to 650 °C in optB88-vdW. That rate is an upper bound, and the pressure can be several powers of ten off, so any etching, onset or end of growth there is unsure.", "rev-vdW-DF2": {"outcomes": {"50 °C": "no growth of Ru", "75 to 125 °C": "no growth of Ru, with solid RuO2 favoured", "150 to 650 °C": "self-limited growth"}, "°C": [100, 150, 200, 250, 300, 350, 400], "Ru in a cycle": [0.053, 0.45, 2.1, 2.5, 2.6, 2.7, 2.9], "Ru from the precursor alone": [0.013, 0, 0, 0, 0, 0, 0], "at_125_°C_where_the_cycles_give_no_growth": {"left_on_each_nm2": {"O*": 14, "I*": 5.0, "H*": 2.0}, "most_limiting_step": "H* + O* → OH*, in the dose and purge of H2. Its barrier on the bare face is 1.64 eV. Made ten times faster both ways, it raises the growth a few cycles later from 0.082 to 0.62, the most of 8 tried that pile up no residue. Over the last 20 of 200 more cycles the mean growth is 0.62 with that haste, and 0.082 without."}}, "r²SCAN+rVV10": {"outcomes": {"50 °C": "no growth of Ru, with solid RuO2 favoured", "75 °C": "no growth of Ru", "100 to 600 °C": "self-limited growth", "625 °C": "self-limited growth; the precursor by itself deposits more if its residues can form RuO2", "650 °C": "unlimited growth, with solid RuO2 favoured; the precursor by itself deposits more if its residues can form RuO2"}, "°C": [100, 150, 200, 250, 300, 350, 400], "Ru in a cycle": [0.64, 0.4, 1.4, 2.6, 2.6, 3.0, 3.2], "Ru from the precursor alone": [0, 0.0074, 0.016, 0.0093, 0, 0, 0], "at_75_°C_where_the_cycles_give_no_growth": {"left_on_each_nm2": {"H*": 13, "I*": 4.5, "RuO4*": 2.8, "RuO3*": 1.9}, "most_limiting_step": "RuO4* + H* → RuO3(OH)*, in the dose and purge of H2. Its barrier on the bare face is 0.84 eV. Made ten times faster both ways, it raises the growth a few cycles later from 0.12 to 0.24, the most of 7 tried that pile up no residue. Over the last 20 of 200 more cycles the mean growth is 0.24 with that haste, and 0.12 without."}}, "optB88-vdW": {"outcomes": {"50 to 125 °C": "no growth of Ru, with solid RuO2 favoured", "150 °C": "self-limited growth, with solid RuO2 favoured", "175 to 650 °C": "self-limited growth"}, "°C": [100, 150, 200, 250, 300, 350, 400], "Ru in a cycle": [0.031, 0.3, 1.8, 2.5, 2.5, 2.6, 2.7], "Ru from the precursor alone": [0.0052, 0, 0, 0, 0, 0, 0], "at_125_°C_where_the_cycles_give_no_growth": {"left_on_each_nm2": {"O*": 14, "I*": 5.2, "H*": 0.12}, "most_limiting_step": "H* + O* → OH*, in the dose and purge of H2. Its barrier on the bare face is 1.64 eV. Made ten times faster both ways, it raises the growth a few cycles later from 0.06 to 0.41, the most of 9 tried that pile up no residue. Over the last 20 of 200 more cycles the mean growth is 0.41 with that haste, and 0.06 without."}}, "RPBE": {"outcomes": {"50 to 150 °C": "no growth of Ru", "175 to 375 °C": "self-limited growth", "400 °C": "no growth of Ru", "425 to 650 °C": "etching"}, "°C": [100, 150, 200, 250, 300, 350, 400], "Ru in a cycle": [0, 0.041, 0.82, 1.8, 1.8, 0.73, 0.12], "Ru from the precursor alone": [0, 0, 0, 0, 0, -0.19, -1.5], "at_150_°C_where_the_cycles_give_no_growth": {"left_on_each_nm2": {"O*": 12, "I*": 4.7}, "most_limiting_step": "H* + O* → OH*, in the dose and purge of H2. Its barrier on the bare face is 1.62 eV. Made ten times faster both ways, it raises the growth a few cycles later from 0.041 to 0.57, the most of 7 tried that pile up no residue. Over the last 20 of 200 more cycles the mean growth is 0.57 with that haste, and 0.041 without."}}, "rev-vdW-DF2, if every adsorbate crowds every other": {"50 to 225 °C": "no growth of Ru, with solid RuO2 favoured", "250 to 650 °C": "self-limited growth"}, "rev-vdW-DF2, if a metal atom can join or leave the film with one halogen, as at a kink": {"50 °C": "no growth of Ru", "75 to 125 °C": "no growth of Ru, with solid RuO2 favoured", "150 to 650 °C": "self-limited growth"}}, "one_simulated_cycle": {"about": "Cycle 100 of rev-vdW-DF2's simulation at 275 °C, on each nm². Only the largest amounts are given.", "doses": [{"dose": "RuO4", "gases_given_off_less_taken_up": {"RuO4(g)": -2.5}, "left_after_its_purge": {"O*": 14, "I*": 6.6}}, {"dose": "CH3CH2I", "gases_given_off_less_taken_up": {"CH3CH2I(g)": -0.013, "C2H4(g)": 0.013, "H2O(g)": 0.0057}, "left_after_its_purge": {"O*": 14, "I*": 6.7}}, {"dose": "H2", "gases_given_off_less_taken_up": {"H2(g)": -10, "H2O(g)": 10}, "left_after_its_purge": {"I*": 6.7, "O*": 3.8}}], "atoms_still_piling_up_in_each_cycle": {"I": 0.013}}, "simulated_window_up_to_400_°C": {"rev-vdW-DF2": "150 to 400 °C", "r²SCAN+rVV10": "100 to 400 °C", "optB88-vdW": "175 to 400 °C", "RPBE": "175 to 375 °C", "agreement": "All have one, and share 175 to 375 °C.", "rev-vdW-DF2, if every adsorbate crowds every other": "250 to 400 °C", "rev-vdW-DF2, if a metal atom can join or leave the film with one halogen, as at a kink": "150 to 400 °C", "caveat": "Within rev-vdW-DF2's window, a long dose of the precursor by itself favours solid RuO2. It might go on decomposing on that solid, which the model can't show, so a real window may end far lower.", "solids_within_a_cycle": "At 275 °C rev-vdW-DF2 favours solid RuO2 after RuO4, by 0.18 eV an atom; and RuO2 after CH3CH2I, by 0.15 eV an atom. The model keeps such atoms on top, for another dose to remove, so a real film may be less pure, or that solid.", "self-limited growth, without the window's other conditions": {"rev-vdW-DF2": "150 to 400 °C", "r²SCAN+rVV10": "100 to 400 °C", "optB88-vdW": "150 to 400 °C", "RPBE": "175 to 375 °C"}}}